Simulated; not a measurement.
{"formula": "La2FePdN", "space_group": "P4/mmm", "property": "magnetocrystalline anisotropy and orbital moments", "method": {"name": "r²SCAN with spin–orbit coupling, in the projected form, by second variation, summed by tetrahedra", "program": "dft", "known_error": "On 20 ferromagnetic metals in our tests, given their measured structures and orders, it had the measured easy direction for 16 and the anisotropy constant within a factor of two for 10, but another order can reverse its sign. r²SCAN has no unique form for spins that can tilt. On 60 random magnets with small cells, in the DFT code but with smearing, older PAW data and coarser k-meshes, the spin–orbit part in its multicollinear form, which we trust less, differed from the projected form's by a median of 21%, and had the other sign for 6. In the projected form, second variation came within 10% of self-consistent runs for 56 of the 58 of those that had both."}, "notes": ["In the calculated order, spins are opposed in all of the Fe–Fe pairs at 3.67 Å and in none at 5.26 Å. The real crystal's pattern can be another.", "The anisotropy is for 0 K, and includes the dipolar energy. We haven't tested the orbital moments against measurements.", "The remaining notes are on the crystal's structure and ground state.", "r²SCAN can give a metal moments that are too large, or that the real one lacks, and can choose the wrong order.", "r²SCAN puts the magnetic metals Cr, Fe and Co too low in energy beside many of their compounds, so this crystal's energy above the hull may be too high."], "caution": "Some of these results are doubtful; see the notes after them.", "values": {"anisotropy_constant_MJ_per_m3": -0.092, "anisotropy_energy_meV_per_magnetic_atom": -0.058, "easy_plane_at_right_angles_to": "c", "direction_is_clear_of_the_k_point_error": true, "orbital_moments_μB": {"spins along c": {"Fe": 0.061, "Pd": -0.006}, "spins along a": {"Fe": 0.038, "Pd": -0.002}}}, "structure": {"cell": {"a": 5.258, "c": 3.667}, "sites": [["La", "2e", 0, 0.5, 0.5], ["Fe", "1a", 0, 0, 0], ["Pd", "1c", 0.5, 0.5, 0], ["N", "1b", 0, 0, 0.5]], "relaxed_in": "r²SCAN", "starting_structure": "a calculated one from the Alexandria database"}, "ground_state": {"method": "r²SCAN", "program": "dft", "energy_above_hull_meV_per_atom": 101, "magnetic_order": "antiferromagnetic"}, "notes_on_the_results": {"notes": ["Spin–orbit coupling is added to the collinear state by second variation. In r²SCAN the spin moments within atomic spheres are Fe ±2.15 μB.", "The spins lie in the plane at right angles to c. Along c they cost 0.058 meV per magnetic atom more, so K = −0.092 MJ/m³, to within about 0.015 from the k-points and how they are summed.", "In meV per magnetic atom, the energy along a less that along c is made of −0.0268 from spin–orbit coupling in second variation with smearing, −0.0192 from removing the smearing and −0.0124 from the dipolar fields between the atoms (without a sample's shape). Half the change in each element's spin–orbit energy is La −0.1330, Fe +0.0732, Pd +0.0389, N −0.0075. That splits what two elements cause together equally between them, and would add up to the first part if second order were exact. The shares leave out what removing the smearing adds, so they are at best a rough guide to which element causes the anisotropy.", "Orbital moments are means over a site's atoms, projected on orthogonalised (Löwdin) atomic orbitals, in second variation, and positive where parallel to the atom's spin.", "The elements' parts nearly cancel, so second variation may be far off a self-consistent result.", "The dipolar part is summed over the spin density of the run without spin–orbit coupling. It leaves out each atom's field on itself, taking an atom to be all the points that lie nearest to it. With touching spheres as the atoms, it would be −0.018 meV per magnetic atom, in place of −0.012.", "In its projected form, r²SCAN sees the spin density only along the direction that is being tested, so a tilt of the spins away from that direction has no exchange field.", "The finest k-mesh has 1,960 points. The directions' energies are summed on it by tetrahedra, which have no smearing but converge more slowly with the k-mesh. The density, the spin and orbital moments and the elements' shares have a Gaussian smearing of 0.1 eV. The PAW data and the cutoff, of 561 eV, are the defaults of the DFT code."]}, "run_times": {"this_property": ["r²SCAN single point (10 atoms, 245 k-points, spin-polarised): 51 s on 4 vCPUs (Intel Xeon).", "NumPy and SciPy, dipolar sum over the spin density: 10 s on 4 vCPUs (Intel Xeon).", "r²SCAN single point with force-theorem magnetic anisotropy, continued from the converged state (10 atoms, 245 k-points, 1,960-point k-mesh for the non-self-consistent bands, spin-polarised): 10 min on 4 vCPUs (Intel Xeon).", "Together these used 46 vCPU-minutes."]}}